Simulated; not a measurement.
{"formula": "CaPd2SnSb", "space_group": "P4/nmm", "property": "plasma frequency and Fermi velocity", "method": {"name": "r²SCAN", "program": "The DFT code and BoltzTraP2 26.3.1", "known_error": "In our tests on 28 metals, its plasma frequencies missed the measured ones by 13% in the median and were mostly too high, most of all in the magnets Fe and FeSn, at 1.7 and 2.6 times the measured."}, "notes": ["BoltzTraP2 interpolated the bands from 594 irreducible k-points. The sums over the Fermi surface are at 300 K, without spin–orbit coupling. The plasma frequency is Drude's, unscreened. All electrons are taken to have one mean free path λ, which isn't calculated. Correlations that make electrons heavier are left out."], "structure": {"origin_choice": 2, "cell": {"a": 4.469, "c": 11.103}, "sites": [["Ca", "2c", 0.25, 0.25, 0.2387], ["Pd", "2a", 0.75, 0.25, 0], ["Pd", "2c", 0.25, 0.25, 0.6348], ["Sn", "2b", 0.75, 0.25, 0.5], ["Sb", "2c", 0.25, 0.25, 0.8682]], "relaxed_in": "r²SCAN", "starting_structure": "a calculated one from the Open Quantum Materials Database"}, "values": {"plasma_frequency_eV": 5.09, "rms_fermi_velocity_1e5_m_per_s": 6.83, "resistivity_times_mean_free_path_1e-16_ohm_m2": 13.6, "lowest_plasma_frequency_eV": 4.8, "highest_plasma_frequency_eV": 5.22, "resistivity_times_mean_free_path_along_best_axis_1e-16_ohm_m2": 12.5, "resistivity_times_mean_free_path_along_worst_axis_1e-16_ohm_m2": 16.5}, "ground_state": {"method": "r²SCAN", "program": "dft", "energy_above_hull_meV_per_atom": 53, "magnetic_order": "none"}, "notes_on_the_results": {"notes": ["The plasma frequency is 5.22 eV in the ab plane and 4.80 along c, with a root mean square of 5.09. On their own k-mesh, these sums have 0.47 states per eV and atom at the Fermi level.", "The resistivity times λ is 12.5 × 10⁻¹⁶ Ω m² in the ab plane and 16.5 along c, with a harmonic mean of 13.6."]}, "run_times": {"this_property": ["r²SCAN single point with band energies (10 atoms, 196 k-points, bands at 50 k-points): 36 s on 4 vCPUs (Intel Xeon).", "r²SCAN single point with band energies, 6 runs (10 atoms, 196 k-points): from 10 s (bands at 105 k-points) to 26 s (bands at 320 k-points) on 16 vCPUs, summing to 2.0 min.", "BoltzTraP2, band interpolation and Boltzmann transport, 4 runs (10 atoms, 6 bands): from 6 s (50 irreducible k-points) to 10 s (594 irreducible k-points) on 4 vCPUs (Intel Xeon), summing to 32 s.", "Together these used 37 vCPU-minutes."]}}